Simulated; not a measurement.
{"formula": "Cs5BiMo4O16", "space_group": "C2/c", "property": "refractive index and optical absorption", "method": {"name": "r²SCAN by independent particles, moved to HSE06's gap, without excitons, local fields, phonons or spin–orbit coupling", "program": "dft", "known_error": "In our tests on 54 crystals with direct gaps over 1.2 eV, it missed the refractive index measured below the gap by 3% on average, while Abbe numbers were about a quarter too high, and absorption near the edge was often only half the measured."}, "notes": ["If p, d or f levels of Bi form a band edge, spin–orbit coupling mixes them, which can shrink the spread between polarisations.", "The onsets share the error of HSE06's gap. In our tests on 35 oxides of early transition metals to which it gave over 4 eV, HSE06's gap was always wider than the measured one, mostly an edge of absorption, by 1.0 eV on average.", "Coordinates of k are in the reciprocal axes of the conventional cell.", "The remaining notes are on the crystal's structure and ground state.", "With spin–orbit coupling a gap in r²SCAN is usually too narrow, so it needn't be nearer the real one than the gap without."], "caution": "Some of these results are doubtful; see the notes after them.", "values": {"refractive_index_at_long_wavelengths": 1.88, "electronic_permittivity": 3.53, "refractive_index_at_589_nm": 1.92, "refractive_index_at_589_nm_by_polarisation": {"along b": 1.91, "nearly perpendicular to the bc plane": 1.92, "at 4° from c": 1.93}, "birefringence_at_long_wavelengths": 0.013, "birefringence_at_589_nm": 0.013, "abbe_number": 30, "onset_of_direct_absorption_at_1_per_μm_eV": 4.87, "onset_above_band_gap_eV": 0.0, "onset_of_direct_absorption_at_10_per_μm_eV": 5.0, "direct_absorption_at_589_nm_per_μm": 0, "efficiency_of_an_ideal_solar_cell_0.5_μm_thick_by_direct_absorption_percent": 0.0}, "structure": {"cell": {"a": 8.393, "b": 25.449, "c": 10.475, "beta": 109.98}, "sites": [["Cs", "4e", 0, 0.0606, 0.25], ["Cs", "8f", 0.1106, 0.4405, 0.9434], ["Cs", "8f", 0.121, 0.1879, 0.948], ["Bi", "4e", 0, 0.3043, 0.25], ["Mo", "8f", 0.2094, 0.3122, 0.6386], ["Mo", "8f", 0.2247, 0.0725, 0.6468], ["O", "8f", 0.0027, 0.0753, 0.5799], ["O", "8f", 0.0268, 0.31, 0.4829], ["O", "8f", 0.1084, 0.1792, 0.4024], ["O", "8f", 0.1918, 0.363, 0.7453], ["O", "8f", 0.1893, 0.3658, 0.2648], ["O", "8f", 0.1996, 0.4388, 0.4862], ["O", "8f", 0.2119, 0.4809, 0.2419], ["O", "8f", 0.2284, 0.2511, 0.727]], "relaxed_in": "r²SCAN", "starting_structure": "a calculated one from the Materials Project"}, "ground_state": {"method": "r²SCAN", "program": "dft", "energy_above_hull_meV_per_atom": 0, "magnetic_order": "none"}, "notes_on_the_results": {"notes": ["Every transition is moved up by 0.85 eV, which makes the least direct gap 4.87 eV, as in HSE06. That is also its band gap.", "The transition across r²SCAN's least direct gap, at the zone-boundary point k = (0.5, 0.5, −0.5), is allowed: its Kane energy 2|p|²/m is 1.14 eV, as a mean over polarisations.", "Some polarisation reaches 1 per μm at 4.87 eV, and at 5.35 eV all of them do, a spread of 0.48 eV. The first polarisation lies at 42° from c and the last at 33° from a, 79° apart.", "Up to 12 eV, the mean ε₂, smoothed by 0.1 eV, has peaks of 1.2 at 5.1 eV, 5.1 at 6.3 eV, 4.8 at 8.7 eV and 3.6 at 10.7 eV.", "Spin–orbit coupling, which is left out, narrows the least direct gap by 0.49 eV, and may move the onsets by as much.", "The remaining notes are on the crystal's structure and ground state.", "The ground state's band edges weren't searched for again with spin–orbit coupling, so its gap with that may be too wide.", "Without spin–orbit coupling, a wide gap in r²SCAN of an oxide of Bi is typically within about 10% of the measured edge of absorption."]}, "run_times": {"this_property": ["HSE06 single point with band energies (52 atoms, 6 k-points, bands at 4 k-points): 47 s on 32 vCPUs (AMD EPYC).", "r²SCAN single point with independent-particle optics (52 atoms, 20 k-points, 452 bands, k·p interpolation between the k-points): 2.5 min on 16 vCPUs (AMD EPYC).", "r²SCAN single point with independent-particle optics (52 atoms, 20 k-points, 1 k-point for the optics, 145 empty bands): 53 s on 16 vCPUs (AMD EPYC).", "Together these used 79 vCPU-minutes."]}}